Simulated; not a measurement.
{"formula": "CsBaNbO4", "space_group": "P2_1/m", "property": "spin–orbit splittings at the band edges", "method": {"name": "r²SCAN with spin–orbit coupling", "program": "dft", "known_error": "In our tests on 11 semiconductors with no atom heavier than tellurium, r²SCAN's split-off energies were typically 5% under the measured ones (in Carrier and Wei, arXiv:cond-mat/0403409), while its gaps are usually too narrow, and its spin splittings have had only one test against measurement (Sakano et al., arXiv:1205.3005)."}, "notes": ["The bands, and so the gap, were made self-consistent with spin–orbit coupling, with no atom moved.", "The crystal has an inversion, which with time reversal keeps every level twofold, so no band's spins are split.", "Coordinates of k are in the reciprocal axes of the conventional cell.", "The remaining notes are on the crystal's structure and ground state.", "In a wide-gap oxide of Ti, V, Nb, Ta, Mo or W, the gap in r²SCAN+rVV10 is typically 0 to 15% below the measured edge of absorption, by our tests."], "values": {"r²SCAN_gap_without_the_coupling_eV": 5.03, "r²SCAN_gap_with_the_coupling_eV": 5.03, "valence_top_at": "near k = (0.37, 0, 0.29)", "conduction_bottom_at": "Γ", "valence_spin_splitting_meV": 0, "valence_spin_splitting_coefficient_α_eV_Å": 0, "conduction_spin_splitting_meV": 0, "conduction_spin_splitting_coefficient_α_eV_Å": 0}, "structure": {"cell": {"a": 6.715, "b": 6.341, "c": 7.913, "beta": 106.93}, "sites": [["Cs", "2e", 0.2042, 0.25, 0.4306], ["Ba", "2e", 0.2857, 0.25, 0.9359], ["Nb", "2e", 0.7528, 0.25, 0.8309], ["O", "2e", 0.9366, 0.25, 0.0541], ["O", "2e", 0.9172, 0.25, 0.6796], ["O", "4f", 0.4258, 0.5209, 0.1913]], "relaxed_in": "r²SCAN+rVV10", "starting_structure": "a calculated one from the Alexandria database"}, "ground_state": {"method": "r²SCAN+rVV10", "program": "dft", "energy_above_hull_meV_per_atom": 109, "magnetic_order": "none"}, "notes_on_the_results": {"notes": ["Without the coupling, neither edge is a threefold level that lies clear of the other bands, so no split-off energy is given."]}, "run_times": {"this_property": ["r²SCAN single point, 2 runs (14 atoms): 9 s (30 k-points) and 26 s (120 k-points) on 4 vCPUs (Intel Xeon).", "r²SCAN single point with band energies (14 atoms, 30 k-points, bands at 76 k-points): 15 s on 16 vCPUs (Intel Xeon).", "r²SCAN single point with band energies (14 atoms, 30 k-points, bands at 20 k-points): 16 s on 4 vCPUs (Intel Xeon).", "r²SCAN+SOC single point with band energies (14 atoms, 30 k-points, with a search for the band edges over many further k-points): 24 s on 16 vCPUs (Intel Xeon).", "Together these used 14 vCPU-minutes."]}}